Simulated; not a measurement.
{"formula": "C9H10CuN6O", "space_group": "P-1", "property": "effective masses", "method": {"name": "r²SCAN+rVV10 without spin–orbit coupling or phonons, as the bare bands' conductivity masses, averaged over each edge's carriers at 300 K", "program": "The DFT code and BoltzTraP2 26.3.1"}, "notes": ["A carrier's mass is the harmonic mean over directions.", "The distance to the next band is the least at one k-point, among the states within 0.1 eV of the edge.", "A density-of-states mass is that of one band with both spins which would hold as many carriers.", "The moments are held in their order, which a real crystal may have lost at 300 K. Another order, even of nearly the same energy, can halve or double a heavy mass.", "Values are capped at 50 mₑ. A heavier mass is only rough, and the interpolation's noise can make it far too light.", "Coordinates of k are in the reciprocal axes of the conventional cell.", "The remaining notes are on the crystal's structure and ground state.", "r²SCAN makes azides too stable beside N₂. So an azide can seem stable though the real one would release energy by giving off N₂.", "r²SCAN binds monovalent Cu in oxides too weakly against divalent Cu and the metal, by about 0.1 eV for each Cu atom in our test against measurement. So it makes Cu₂O unstable against CuO and Cu, though the real one is stable.", "Without a U, the gap in r²SCAN+rVV10 of a compound with moments on an open d shell can be several times too narrow.", "r²SCAN+rVV10 can choose the wrong magnetic order, or give one to a crystal that really has none."], "caution": "Some of these results are doubtful; see the notes after them.", "structure": {"cell": {"a": 7.058, "b": 8.732, "c": 9.684, "alpha": 65.44, "beta": 70.66, "gamma": 80.3}, "sites": [["Cu", "2i", 0.1687, 0.0652, 0.0315], ["C", "2i", 0.0193, 0.5941, 0.7515], ["C", "2i", 0.0797, 0.3084, 0.1473], ["C", "2i", 0.306, 0.9662, 0.4182], ["C", "2i", 0.3383, 0.8318, 0.3709], ["C", "2i", 0.4239, 0.8957, 0.8099], ["C", "2i", 0.4219, 0.5466, 0.2566], ["C", "2i", 0.427, 0.1043, 0.3266], ["C", "2i", 0.4612, 0.2983, 0.8228], ["C", "2i", 0.4911, 0.8387, 0.2341], ["O", "2i", 0.014, 0.1629, 0.1876], ["N", "2i", 0.0485, 0.8457, 0.1323], ["N", "2i", 0.0456, 0.2093, 0.7296], ["N", "2i", 0.1373, 0.27, 0.5982], ["N", "2i", 0.2352, 0.378, 0.0217], ["N", "2i", 0.3073, 0.2698, 0.9478], ["N", "2i", 0.3927, 0.0248, 0.855], ["H", "2i", 0.0291, 0.352, 0.3562], ["H", "2i", 0.0215, 0.5372, 0.1851], ["H", "2i", 0.1816, 0.6033, 0.7172], ["H", "2i", 0.1897, 0.9623, 0.5261], ["H", "2i", 0.2471, 0.7221, 0.4388], ["H", "2i", 0.2619, 0.5746, 0.2979], ["H", "2i", 0.3259, 0.7905, 0.8858], ["H", "2i", 0.4059, 0.2102, 0.3611], ["H", "2i", 0.4663, 0.4594, 0.3618], ["H", "2i", 0.4473, 0.4846, 0.1746]], "relaxed_in": "r²SCAN+rVV10", "starting_structure": "a measured one from the Crystallography Open Database"}, "values": {"electron_mass_mₑ": "over 50", "electron_masses_by_direction_mₑ": {"at 15° from [10−1]": 37, "at 10° from b": "over 50", "at 21° from [101]": "over 50"}, "electron_density_of_states_mass_mₑ": 17, "effective_density_of_conduction_states_at_300_K_per_cm3": 1.8e+21, "conduction_bottom_at": "zone-boundary point k = (0, 0, 0.5)", "distance_to_the_next_conduction_band_of_its_spin_eV": 0.0, "distance_to_the_conduction_bottom_of_the_other_spin_eV": 0.29, "hole_mass_mₑ": 26, "hole_masses_by_direction_mₑ": {"at 23° from [11−1]": 15, "at 8° from b": 22, "at 22° from [1−11]": "over 50"}, "hole_density_of_states_mass_mₑ": 9.5, "effective_density_of_valence_states_at_300_K_per_cm3": 7.4e+20, "valence_top_at": "Γ", "distance_to_the_next_valence_band_of_its_spin_eV": 0.01, "distance_to_the_valence_top_of_the_other_spin_eV": 0.21}, "ground_state": {"method": "r²SCAN+rVV10", "program": "dft", "energy_above_hull_meV_per_atom": 276, "magnetic_order": "ferromagnetic", "kind_of_order_is_decided_in_this_method": false}, "notes_on_the_results": {"notes": ["Electrons, whose edge lies at the zone-boundary point k = (0, 0, 0.5): 36.6 mₑ at 15° from [10−1], 130 at 10° from b and 680 at 21° from [101], with a harmonic mean of 83. Their density-of-states mass, that of one band with both spins which would hold as many carriers as all their valleys do, is 17.2 mₑ. At the edge's own wavevector, the next band of its spin lies 0.02 eV higher. Among the states within 0.1 eV of the edge, that vertical distance falls to zero. The other spin's edge lies about 0.29 eV higher.", "Holes, whose edge lies at Γ: 14.8 mₑ at 23° from [11−1], 21.8 at 8° from b and 260 at 22° from [1−11], with a harmonic mean of 25.6. Their density-of-states mass, that of one band with both spins which would hold as many carriers as all their valleys do, is 9.51 mₑ. At the edge's own wavevector, the next band of its spin lies 0.02 eV lower. Among the states within 0.1 eV of the edge, that vertical distance falls to about 0.01 eV. The other spin's edge lies about 0.21 eV lower.", "HSE06 puts the conduction bottom at zone-boundary point k = (0.5, 0.5, 0.5), so the electrons' masses may differ from these.", "HSE06 puts the valence top at zone-boundary point k = (0.5, 0, 0.5), so the holes' masses may differ from these.", "The gap of these bands, 1.53 eV, is well under HSE06's, 2.83, but HSE06 can overstate the gaps of such compounds, so either may be the nearer.", "The remaining notes are on the crystal's structure and ground state.", "Its volume ends 10% smaller and its cell's a ends 7% shorter than in the measured structure from which it began. The calculation leaves out thermal and zero-point expansion.", "The magnetic order is undecided, since the lowest states are too close to rank with confidence."], "on_the_method": {"known_error": "We have no test on magnets or on crystals of molecules or on bands as narrow as its electrons' and holes', whose masses depend strongly on the functional, and whose real carriers often hop as small polarons."}}, "run_times": {"this_property": ["r²SCAN+rVV10 single point with band energies, 5 runs (54 atoms, 96 k-points, spin-polarised): from 43 s (bands at 58 k-points) to 2.3 min (bands at 320 k-points) on 16 vCPUs, summing to 6.7 min.", "BoltzTraP2, band interpolation and Boltzmann transport (54 atoms, 11 bands, 159 irreducible k-points): 4 s on 4 vCPUs (Intel Xeon).", "Together these used 1.8 vCPU-hours."]}}